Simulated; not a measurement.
{"material": "amorphous Hf₅₃La₂₆Al₁₄Lu₇ oxide", "family": "amorphous high-κ oxides", "design": {"base": "Hf", "second": "Lu", "second_percent": 7, "third": "Al", "third_percent": 14, "fourth": "La", "fourth_percent": 26, "nitrogen": 0}, "nominal_atomic_percent": {"Al": 5.06, "Hf": 19.17, "La": 9.4, "Lu": 2.53, "O": 63.83}, "method": "One cell of this glass, which learned potentials quenched from the melt and DFT then relaxed. One cell's values scatter about the glass's. Springs kept the hot anions from pairing. So fast a quench leaves more disorder than a real glass has, and the composition may really crystallise or unmix. VASP then calculated the cells in r²SCAN+rVV10 at one k-point, without spin. A cell counts as relaxed if no force is over 0.15 eV/Å. A learned potential proposes how the ions follow a strain or a field, and directions in which it slides are pinned. That can leave one cell's modulus a fifth too high. The moduli are Voigt's averages, an upper bound. Neighbours are counted within 1.32 times the cation's usual distance to its three nearest anions, and their means are over the cations. The mean bond length averages each kind of bond's median. The formation energy is from the elements' crystals and molecules, whose runs had their own cutoff and k-meshes, with no correction. The electrons' responses are plain r²SCAN's. The spectrum is of independent electrons on a finer mesh, with the empty bands raised by HSE06's shift. Tauc's line is fitted where α is 30,000 to 200,000 per cm, and no gap is given where it ends well below the cells' lowest transitions. The index is at 633 nm, from ε∞ in a finite field, with that spectrum's dispersion.", "check_against_measurements": {"summary": "Against measurements on dense films and bulk glasses of oxides and oxynitrides, this method's mean error, and its root-mean-square error in a change, were: density 1% low and 5% (45 cases); Young's modulus 18% low and 21% (29 cases); index 1% high and 3% (34 cases); dielectric constant κ 3% low and 37% (76 cases); Tauc gap 13% low and 23% (31 cases, and 1 with no value). Over amorphous materials of all sorts, they were 1% high and 2% for 50 bond lengths, and 1% high and 13% for 53 coordination numbers. No formation energy or thermal conductivity was compared.", "properties": {"density": {"bar": "met", "least_change_taken_as_resolved": "12%"}, "Young's modulus": {"bar": "missed, with an error in a change of 21% (23% among films), against a bar of 11% and 64% for predicting no change", "least_change_taken_as_resolved": "26%"}, "refractive index": {"bar": "missed, with an error in a change of 4.1% among films, against a bar of 3.5% and 19% for predicting no change", "least_change_taken_as_resolved": "7%"}, "dielectric constant κ": {"bar": "missed, with an error in a change of 37% (45% among films), against a bar of 15% and 90% for predicting no change", "least_change_taken_as_resolved": "57%"}, "Tauc gap": {"bar": "missed, with an error in a change of 23%, against a bar of 9% and 39% for predicting no change", "least_change_taken_as_resolved": "26%"}, "mean bond length": {"bar": "missed, with an error in a change of 2.7% among films, against a bar of 2% and 22% for predicting no change", "least_change_taken_as_resolved": "4%"}, "mean coordination number": {"bar": "missed, with an error in a change of 13% (15% among films), against a bar of 10% and 69% for predicting no change", "least_change_taken_as_resolved": "17%"}}}, "atoms_in_the_cell": {"Al": 5, "Hf": 19, "La": 9, "Lu": 2, "O": 62}, "density_g_per_cm3": 7.771, "youngs_modulus_gpa": 118.45, "mean_coordination": 6.257, "mean_bond_length_angstrom": 2.194, "formation_energy_ev_per_atom": -3.697, "bulk_modulus_gpa": 105.294, "shear_modulus_gpa": 45.123, "failures": [], "structure_from_the_learned_potential": {"cubic_cell_side_angstrom": 10.942, "positions_angstrom": {"Al": [[9.159, 4.615, 1.338], [1.875, 0.095, 1.263], [8.845, 8.688, 9.335], [9.689, 4.515, 4.538], [2.784, 2.529, 3.255]], "Hf": [[7.63, 2.243, 0.373], [7.157, 6.127, 3.725], [7.49, 10.665, 7.646], [3.78, 5.254, 2.648], [5.849, 8.792, 4.956], [4.73, 4.856, 5.594], [0.784, 5.8, 2.181], [7.611, 9.661, 2.16], [3.784, 9.97, 7.809], [9.487, 5.748, 7.27], [5.898, 10.379, 10.26], [10.672, 3.922, 10.008], [10.375, 9.045, 0.923], [1.097, 7.628, 8.576], [4.607, 10.504, 2.416], [3.02, 2.266, 6.641], [6.254, 4.973, 0.615], [1.57, 5.909, 5.782], [1.431, 0.085, 5.199]], "La": [[6.344, 2.928, 8.048], [9.876, 8.683, 5.081], [3.155, 5.007, 8.948], [6.311, 2.218, 4.015], [9.877, 2.227, 6.608], [10.225, 1.291, 2.772], [3.625, 2.344, 10.903], [6.119, 7.178, 8.138], [0.499, 0.322, 9.188]], "Lu": [[3.914, 7.775, 0.308], [2.129, 8.451, 3.349]], "O": [[8.809, 6.006, 5.093], [9.615, 2.822, 0.977], [7.898, 5.734, 1.867], [3.326, 0.22, 6.24], [8.046, 0.693, 1.76], [2.73, 6.797, 1.942], [10.58, 5.392, 0.545], [6.711, 3.231, 1.886], [6.516, 4.448, 4.641], [6.339, 10.504, 3.585], [10.14, 2.287, 9.017], [0.51, 7.82, 1.877], [3.017, 9.592, 1.443], [5.946, 3.229, 10.325], [4.178, 4.548, 0.808], [5.548, 6.165, 2.38], [4.958, 2.751, 6.073], [3.664, 2.618, 8.487], [1.271, 9.044, 5.239], [4.848, 8.746, 6.768], [7.096, 9.14, 9.103], [2.386, 0.407, 10.456], [10.603, 8.492, 9.861], [3.328, 6.079, 4.645], [2.719, 4.28, 6.453], [1.427, 10.627, 3.146], [5.225, 0.709, 0.717], [10.361, 0.199, 5.143], [2.487, 6.691, 7.405], [9.546, 9.606, 2.766], [8.151, 4.309, 10.722], [0.0, 7.216, 6.755], [5.21, 5.084, 7.555], [1.161, 1.302, 7.091], [5.457, 6.402, 10.28], [0.143, 10.864, 0.759], [7.421, 8.166, 3.635], [10.852, 4.563, 5.894], [7.631, 1.414, 6.68], [7.451, 9.388, 6.126], [8.538, 7.158, 8.357], [8.411, 4.128, 7.448], [5.888, 6.806, 5.326], [5.838, 9.195, 1.122], [2.333, 7.001, 10.024], [4.17, 9.058, 3.851], [1.612, 3.618, 10.153], [1.842, 9.428, 8.195], [9.118, 2.843, 4.413], [7.395, 0.856, 9.784], [8.469, 8.966, 0.308], [9.326, 10.112, 8.227], [1.893, 2.076, 4.7], [1.956, 4.237, 2.664], [10.101, 4.77, 2.894], [0.766, 6.656, 4.074], [4.162, 1.259, 3.251], [2.05, 1.79, 1.785], [4.167, 3.66, 3.82], [4.425, 9.094, 9.605], [5.422, 0.197, 8.312], [0.001, 5.409, 8.652]]}}, "structure_relaxed_by_dft": {"cubic_cell_side_angstrom": 10.934, "positions_angstrom": {"Al": [[9.155, 4.602, 1.336], [1.884, 0.092, 1.259], [8.835, 8.68, 9.332], [9.691, 4.513, 4.53], [2.796, 2.53, 3.256]], "Hf": [[7.618, 2.225, 0.389], [7.154, 6.115, 3.728], [7.473, 10.659, 7.647], [3.774, 5.246, 2.64], [5.842, 8.784, 4.95], [4.729, 4.875, 5.584], [0.78, 5.794, 2.17], [7.611, 9.631, 2.156], [3.764, 9.967, 7.807], [9.473, 5.752, 7.251], [5.883, 10.381, 10.25], [10.663, 3.921, 9.994], [10.371, 9.039, 0.92], [1.089, 7.62, 8.571], [4.617, 10.511, 2.426], [3.017, 2.282, 6.623], [6.251, 4.957, 0.625], [1.564, 5.922, 5.763], [1.432, 0.084, 5.212]], "La": [[6.336, 2.942, 8.041], [9.845, 8.69, 5.092], [3.142, 5.02, 8.935], [6.335, 2.208, 4.046], [9.869, 2.225, 6.599], [10.216, 1.268, 2.78], [3.622, 2.335, 10.866], [6.092, 7.199, 8.144], [0.483, 0.306, 9.186]], "Lu": [[3.94, 7.769, 0.327], [2.132, 8.445, 3.348]], "O": [[8.806, 6.003, 5.093], [9.612, 2.81, 0.979], [7.895, 5.718, 1.871], [3.328, 0.23, 6.24], [8.031, 0.683, 1.781], [2.727, 6.784, 1.934], [10.568, 5.382, 0.535], [6.703, 3.224, 1.903], [6.521, 4.444, 4.654], [6.343, 10.487, 3.593], [10.126, 2.283, 9.005], [0.529, 7.804, 1.831], [3.027, 9.599, 1.449], [5.95, 3.216, 10.325], [4.176, 4.52, 0.81], [5.546, 6.148, 2.384], [4.954, 2.75, 6.068], [3.66, 2.629, 8.47], [1.287, 9.035, 5.253], [4.836, 8.752, 6.755], [7.092, 9.142, 9.114], [2.402, 0.386, 10.432], [10.592, 8.503, 9.844], [3.314, 6.094, 4.63], [2.707, 4.292, 6.432], [1.411, 10.623, 3.141], [5.23, 0.721, 0.732], [10.348, 0.194, 5.149], [2.482, 6.702, 7.389], [9.549, 9.59, 2.761], [8.137, 4.289, 10.728], [10.929, 7.219, 6.75], [5.206, 5.099, 7.55], [1.16, 1.299, 7.084], [5.445, 6.387, 10.275], [0.156, 10.858, 0.747], [7.419, 8.152, 3.63], [10.846, 4.559, 5.887], [7.621, 1.414, 6.662], [7.444, 9.368, 6.132], [8.522, 7.165, 8.341], [8.405, 4.132, 7.459], [5.865, 6.792, 5.304], [5.83, 9.192, 1.117], [2.335, 7.011, 10.015], [4.177, 9.044, 3.837], [1.612, 3.616, 10.139], [1.828, 9.425, 8.182], [9.111, 2.842, 4.401], [7.389, 0.846, 9.779], [8.458, 8.942, 0.31], [9.314, 10.108, 8.219], [1.884, 2.07, 4.688], [1.954, 4.223, 2.668], [10.096, 4.763, 2.886], [0.734, 6.663, 4.058], [4.171, 1.259, 3.291], [2.105, 1.781, 1.771], [4.164, 3.668, 3.833], [4.43, 9.073, 9.577], [5.412, 0.205, 8.308], [0.001, 5.415, 8.641]]}}, "run_times": ["melt and quench on the learned potential PET-MAD-S 1.6 (with VASP's single points, to correct its pressure), 6 runs (97 to 102 atoms): 5,706 to 13,636 s each on 4 vCPUs (AMD EPYC).", "r²SCAN+rVV10 relaxation in VASP, 6 runs (97 to 102 atoms): 1,347 to 7,516 s each on 16 vCPUs (AMD EPYC, Intel Xeon).", "r²SCAN response to a field in VASP, 4 runs (97 to 102 atoms): 2,618 to 8,633 s each on 16 vCPUs (AMD EPYC).", "r²SCAN+rVV10 force constants in VASP, 4 runs (97 to 102 atoms): 905 to 1,651 s each on 16 vCPUs (AMD EPYC, Intel Xeon).", "r²SCAN+rVV10 elastic constants in VASP, 6 runs (97 to 102 atoms): 2,325 to 12,200 s each on 16 vCPUs (AMD EPYC, Intel Xeon).", "HSE06 levels in VASP, 4 runs (97 to 102 atoms): 345 to 532 s each on 16 vCPUs (AMD EPYC, Intel Xeon).", "r²SCAN optical spectrum in VASP, 4 runs (97 to 102 atoms): 825 to 1,436 s each on 16 vCPUs (AMD EPYC, Intel Xeon)."]}